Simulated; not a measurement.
{"formula": "EuCdGeSe4", "space_group": "Ama2", "property": "relaxed structure and ground state", "method": {"name": "PBE0", "program": "our DFT code", "in_general": "The crystal is relaxed with density functional theory in our DFT code, a plane-wave PAW code, using PBE0, a hybrid functional with a quarter of exact exchange, with spin. DFT starts from a learned potential's guess (PET-MAD or PET-OMat) where that lies near the starting structure, and from the starting structure too where the guess goes far. A few collinear magnetic orders are tried wherever a moment survives, and the relaxation keeps the starting symmetry unless such an order lowers it. All this is at 0 K, for perfectly ordered crystals, without zero-point energy, spin–orbit coupling, a Hubbard U or long-range dispersion forces. Here r²SCAN relaxes each crystal first and searches its magnetic orders. PBE0 then relaxes it again on a coarser k-mesh, and its energy is corrected to the usual mesh by the change that r²SCAN shows between the two. In HSE06, where we tested it, that leaves an error of about 2 meV per atom in an insulator, and up to 20 in a metal. Where both functionals give a crystal no moments and a gap of over 0.15 eV, and r²SCAN shows that the coarser mesh displaces its structure, that is corrected in the same way.", "caveats": ["With divalent europium a hybrid's gap can depend on the code. In HSE06, on the same structures of 18 such crystals, VASP's gap was 6 to about 75% narrower than that of our DFT code, with a median of 13%. The difference was mostly about 0.2 eV, so it matters most in narrow gaps. Our DFT code is probably nearer to HSE06's own result, since its all-electron and PAW gaps agreed within 3% in three such crystals, though no independent code has confirmed that."]}, "notes": ["Eu's 4f electrons are in the valence. Functionals often place such levels poorly, and we haven't tested PBE0 on them."], "structure": {"cell": {"a": 10.886, "b": 10.771, "c": 6.705}, "sites": [["Eu", "4a", 0, 0, 0], ["Cd", "4b", 0.25, 0.1603, 0.4369], ["Ge", "4b", 0.25, 0.2795, 0.9895], ["Se", "4b", 0.25, 0.09, 0.8063], ["Se", "4b", 0.25, 0.4347, 0.7463], ["Se", "8c", 0.0771, 0.267, 0.2036]], "relaxed_in": "PBE0", "starting_structure": "a measured one from the Crystallography Open Database", "before_relaxation": {"space_group": "Ama2", "cell": {"a": 10.752, "b": 10.627, "c": 6.674}, "sites": [["Eu", "4a", 0, 0, 0], ["Cd", "4b", 0.25, 0.1682, 0.4393], ["Ge", "4b", 0.25, 0.2798, 0.9868], ["Se", "4b", 0.25, 0.0885, 0.8016], ["Se", "4b", 0.25, 0.4365, 0.7431], ["Se", "8c", 0.0749, 0.2696, 0.2008]]}}, "values": {"volume_Å3_per_atom": 28.08, "density_g_per_cm3": 5.52, "formation_energy_eV_per_atom": -1.027, "band_gap_eV": 2.59, "least_direct_gap_eV": 2.59, "magnetic_order": "antiferromagnetic", "net_spin_moment_μB_per_formula_unit": 0.0, "largest_atomic_spin_moment_μB": 6.94}, "measured": ["The calculation began from the structure of COD 7701945 (Xing et al., Dalton Transactions, 2019, doi:10.1039/C9DT03755A)."], "notes_on_the_results": {"notes": ["Relaxed EuCdGeSe₄: space group Ama2, 14 atoms in the primitive cell, 28.08 Å³ per atom, 5.52 g/cm³", "Neighbours: Eu has 8 Se at 3.17 to 3.31 Å. Cd has 4 Se (1 at 2.59, 2 at 2.70 and 1 at 2.75 Å) [CdSe₄, with angles of 88, 96, 101 and 133°]. Ge has 4 Se (1 at 2.34, 2 at 2.37 and 1 at 2.38 Å) [GeSe₄ tetrahedron, angles 105 to 118°]. Se1 has 1 Ge at 2.38 Å, 1 Cd at 2.59 Å (Ge–Se–Cd 104°) and 2 Eu at 3.17 Å. Se2 has 1 Ge at 2.34 Å, 1 Cd at 2.75 Å (Ge–Se–Cd 108°) and 2 Eu at 3.26 Å. Se3 has 1 Ge at 2.37 Å, 1 Cd at 2.70 Å (Ge–Se–Cd 80°) and 2 Eu at 3.29 and 3.31 Å. The shortest Cd–Ge distance is 3.26 Å.", "Formation energy: −1.027 eV per atom, from distorted bcc Eu (space group Cmme, antiferromagnetic in the lowest state that our search found in PBE0), hcp Cd (space group P6_3/mmc), Ge (space group Fd-3m) and trigonal Se (space group P3_121).", "Magnetism: antiferromagnetic, with no net moment. Spins are opposed in half of the Eu–Eu pairs at 5.44 Å and in all at 6.34 Å. The spins form (120) layers 2.4 Å apart, two up and two down. The pairs that Se bridges at over 140° are Eu–Se–Eu at 6.34 Å (148°), all opposed. The moments within atomic spheres, whose radii are about 0.4 of each atom's shortest bond and so grow with it, are Eu ±6.94 μB. r²SCAN searched the magnetic orders from nine collinear starts, and its best with opposed spins was then relaxed in PBE0, as were parallel spins. In PBE0 it lies 0.5 meV per Eu below them, which is too little to rank them. In r²SCAN itself, the best order with opposed spins lies 1.8 meV per Eu below parallel spins.", "r²SCAN had relaxed the crystal to 27.53 Å³ per atom.", "Band gap (PBE0): 2.59 eV, direct. That is in the zone of the magnetic cell, which is twice as large as the crystal's primitive cell and folds its bands. On this structure r²SCAN's gap is 0.25 eV, and direct."]}, "run_times": {"this_calculation": ["The learned potential PET-OMat, first guess at the structure, which DFT may not use (14 atoms): 11 s on 4 vCPUs (AMD EPYC).", "Our DFT code, r²SCAN single point, 7 runs (spin-polarised): from 18 s (14 atoms, 32 k-points, light settings) to 45 s (14 atoms, 16 k-points) on 4 vCPUs, summing to 3.6 min.", "Our DFT code, r²SCAN single point, 12 runs (spin-polarised): from 11 s (28 atoms, 16 k-points, light settings) to 2.4 min (28 atoms, 48 k-points) on 16 vCPUs, summing to 7.5 min.", "Our DFT code, r²SCAN relaxation (14 atoms, 108 k-points, spin-polarised, 5 steps): 32 s on 16 vCPUs (AMD EPYC).", "Our DFT code, PBE0 single point, 2 runs (28 atoms, spin-polarised): 71 s (2×2×2 k-mesh) and 2.8 min (9 k-points) on 32 vCPUs.", "Our DFT code, PBE0 single point (14 atoms, 16 k-points, spin-polarised): 66 s on 16 vCPUs (AMD EPYC).", "Our DFT code, PBEsol+U single point, 2 runs (spin-polarised): 11 s (14 atoms, 12 k-points) and 25 s (28 atoms, 9 k-points) on 4 vCPUs (AMD EPYC).", "Our DFT code, PBE0 single point (28 atoms, 2×2×2 k-mesh, spin-polarised): 8.3 min on 32 vCPUs (AMD EPYC).", "Our DFT code, PBE0 single point (14 atoms, 16 k-points, spin-polarised): 4.2 min on 16 vCPUs (AMD EPYC).", "Our DFT code, PBE0 relaxation (28 atoms, 2×2×2 k-mesh, spin-polarised, 6 steps): 2.6 min on 32 vCPUs (AMD EPYC).", "Our DFT code, PBE0 relaxation (14 atoms, 16 k-points, spin-polarised, 5 steps): 3.5 min on 16 vCPUs (Intel Xeon).", "Our DFT code, r²SCAN single point with band energies, 2 runs (28 atoms, 48 k-points, spin-polarised): 49 s (bands at 5 k-points) and 4.0 min (bands at 71 k-points) on 16 vCPUs.", "Our DFT code, PBE0 single point with band energies (28 atoms, 9 k-points, bands at 1 k-point, spin-polarised): 2.1 min on 32 vCPUs (Intel Xeon).", "Together these used 15 vCPU-hours."]}}